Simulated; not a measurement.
{"formula": "Zr2MoZn", "space_group": "P4/mmm", "property": "relaxed structure and formation energy", "method": {"name": "r²SCAN", "program": "dft", "known_error": "On alloys and other crystals with few anions or none in our tests, it missed measured formation enthalpies by 0.05 eV per atom and volumes by 1.5% on average. Its competing phases and elements may have used any of our builds. Put on one zero, their energies agreed within 0.13 meV per atom in nine of ten, but about one magnetic run in fifty ended in another state."}, "notes": ["A learned potential took the relaxation's first steps, and DFT finished it. No distortion of lower symmetry was looked for, except any that an order of spins or orbitals brings, so the crystal may be unstable against one.", "The hull is built from a list of measured and predicted phases of these elements, in the same method. Most of those were relaxed by a learned potential and then loosely by DFT, which in a few left the potential's cell as it was.", "In our tests the cohesive energies of 22 transition metals missed by 0.4 eV per atom on average, and a compound carries its elements' errors in proportion.", "The states at the Fermi level are averaged over about 0.1 eV.", "The formation energy is relative to ω-Zr (lower in r²SCAN than its usual form), bcc Mo and hcp Zn.", "Our list of phases has no other structure of this formula, so none was compared."], "values": {"formation_energy_eV_per_atom": -0.184, "energy_above_hull_meV_per_atom": 25, "cohesive_energy_eV_per_atom": 4.81, "band_gap_eV": 0.0, "states_at_fermi_level_per_eV_per_atom": 0.91, "unenhanced_sommerfeld_coefficient_mJ_per_K2_per_mol_of_atoms": 2.15, "density_g_per_cm3": 7.66, "volume_Å3_per_atom": 18.64, "magnetic_order": "none", "dimensions_of_bonding": 3, "is_polar": false, "nearest_neighbours_Å": {"Zr–Mo": 2.86, "Zr–Zn": 2.93}, "neighbours": {"Zr": "4 Mo at 2.86 Å, 4 Zn at 2.93 Å and 6 Zr (1 at 3.09, 1 at 3.32 and 4 at 3.41 Å)", "Mo": "8 Zr at 2.86 Å and 2 Zn at 3.21 Å", "Zn": "8 Zr at 2.93 Å and 2 Mo at 3.21 Å"}, "shortest_distances_of_other_pairs_Å": {"Mo–Mo": 3.41, "Zn–Zn": 3.41}, "lowest_mixture_of_other_formulas": [{"formula": "ZrZn", "space_group": "Pm-3m", "share_of_atoms": 0.5, "formation_energy_eV_per_atom": -0.322, "structure_is_from": "the Materials Project"}, {"formula": "ZrMo2", "space_group": "Fd-3m", "share_of_atoms": 0.375, "formation_energy_eV_per_atom": -0.13, "structure_is_from": "the Materials Project"}, {"formula": "Zr", "share_of_atoms": 0.125}], "energy_above_that_mixture_meV_per_atom": 25}, "structure": {"cell": {"a": 3.41, "c": 6.412}, "sites": [["Zr", "2g", 0, 0, 0.2413], ["Mo", "1c", 0.5, 0.5, 0], ["Zn", "1d", 0.5, 0.5, 0.5]], "relaxed_in": "r²SCAN", "before_relaxation": {"source": "a calculated one from the Alexandria database", "space_group": "P4/mmm", "cell": {"a": 3.417, "c": 6.469}, "sites": [["Zr", "2g", 0, 0, 0.2417], ["Mo", "1c", 0.5, 0.5, 0], ["Zn", "1d", 0.5, 0.5, 0.5]]}}, "notes_on_the_results": {"notes": ["No lower state came from starting with parallel or opposed spins. The first, coarse run had moments, which died in the relaxation."]}, "run_times": {"relaxation_and_ground_state": ["The learned potential PET-MAD, first guess at the structure, which DFT may not use (4 atoms): 23 s on 4 vCPUs (AMD EPYC).", "r²SCAN single point, 15 runs: from 4 s (4 atoms, 400 k-points, light settings) to 16 s (8 atoms, 250 k-points, spin-polarised, light settings) on 4 vCPUs (AMD EPYC), summing to 2.3 min.", "r²SCAN relaxation, 2 runs (4 atoms, 486 k-points, spin-polarised, 5 steps): 16 to 18 s each on 4 vCPUs (AMD EPYC).", "r²SCAN relaxation (4 atoms, 2,744 k-points, 5 steps): 10 s on 16 vCPUs (AMD EPYC).", "r²SCAN single point with band energies (4 atoms, 576 k-points, bands at 269 k-points): 11 s on 4 vCPUs (AMD EPYC).", "Together these used 16 vCPU-minutes."]}}